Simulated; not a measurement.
{"step": "(EtCp)* + O* → cyclo[C(CHCH3)CHCHCHCH]* + OH*", "abbreviations": {"EtCp": "ethylcyclopentadienyl, C7H9"}, "face": "Ru(0001)", "about": "Part of a network of reactions for the thermal atomic layer deposition of Ru on itself. The slab was cut from the crystal at rev-vdW-DF2's lattice (a = 2.711, c = 4.276 Å), and is 6.4 Å thick, with its lowest 50% of atoms held. In rev-vdW-DF2's tests of this slab with Cl, CO and an adatom, a finer k-mesh than the energies' moved an energy of adsorption by up to 0.01 eV (0.5%), a wider cell (where the site was the same) by 0.01 eV (0.6%), and more held layers by 0.07 eV (3.3%), where the percentages are of those energies' mean size.", "method": "Plane-wave PAW DFT in our DFT code. rev-vdW-DF2 made the structures and vibrations, from starts that learned potentials proposed, and r²SCAN+rVV10, optB88-vdW and RPBE are single points on those structures. optB88-vdW is close kin to rev-vdW-DF2, so their agreement shows little, and RPBE has no dispersion, so it binds large fragments too weakly. A star marks what is adsorbed. Each fragment is alone in its cell on a clean face, where a film that grows is crowded and rough. Energies are electronic, with no zero-point energy unless they say so. The slab is Ru64, with its lowest 32 atoms held, in a cell of 1.02 nm² by 25 Å, with a dipole correction. Its k-mesh is 2×2 shifted for structures and 3×3 shifted for energies, which are extrapolated from a Gaussian smearing of 0.2 eV. Each energy had a search for lower electronic states. rev-vdW-DF2's also tested for a magnet, and the other methods have spin only where it found one. Wavenumbers are with the slab held still, so by the reduced mass the stretch of a bond to one of its atoms is too low, by up to about half where that atom is much the lighter. Reactants and products are each at their lowest found, and apart, from runs that aren't among those timed here. Atoms count as bonded within 1.22 times the sum of their covalent radii plus 0.1 Å, and hollows of different stacking aren't told apart.", "search": "The learned potential PET-MAD began 18 scans and 40 guesses with the bonds half made, and refined the lowest, which it also tried at 24 other places. Another learned potential climbed from 32 copies of the lowest tops. DFT tried 5 of the lowest paths, and a lower one may exist. Moves between sites and conformers are taken to be faster than the step. One calculator jumped between all these structures, which is the likely cause of any warning on its trajectory's energy.", "known_errors": ["Against 15 barriers of small molecules on Ru, Rh, Ir and NiAl, derived from measurements (three are those of functionals that match molecular beams, one of them RPBE), the mean absolute error was 0.41 eV (46% of the mean size) in rev-vdW-DF2, 0.50 (55%) in r²SCAN+rVV10, 0.35 (39%) in optB88-vdW and 0.16 (18%) in RPBE. On average rev-vdW-DF2 put the 7 from the gas 0.56 eV (77%) too low, the 5 splittings on the surface 0.29 eV (31%) too low and the 3 recombinations 0.28 eV (22%) too high. In rev-vdW-DF2, 29 differences between them of over 0.2 eV (0.87 on average) were 58% off, and 86% had the right sign. So rev-vdW-DF2 missed our pass mark (0.2 eV and 25%, with differences under 50% off and 85% right in sign). RPBE met it. Trends between faces are barely tested. No measured case had a halogen, a precursor or a large ligand, or was on Mo or a silicide.", "A random 162 steps were searched again on PET-MAD alone, about three times as hard and from another seed. In rev-vdW-DF2 its top was over 0.1 eV lower (about 14% of a typical barrier) in 24, and that much higher in 11. Only 10 of the lower ones were converged saddles that lead to the products, and those were at most 0.5 eV lower.", "As a test of the program alone, VASP made r²SCAN+rVV10 single points on the same structures for 1099 steps of smaller fragments without spin. Its barriers differed from our DFT code's by a mean 0.004 eV (0.6% of their mean size), and by at most 0.03."], "outcome": "The top is a saddle that was converged on DFT's forces, with a negative curvature along its mode. DFT relaxations from its two sides gave the structures before and after it. Those could stop at 0.05 eV/Å, so either may be a shelf and no true minimum.", "top_above_the_reactants_eV": {"rev-vdW-DF2": 1.27, "r²SCAN+rVV10": 1.39, "optB88-vdW": 1.32, "RPBE": 1.34, "range": "0.12 eV, 9% of their mean size (0.12 eV without RPBE)"}, "reaction_energy_eV": {"rev-vdW-DF2": 0.1, "r²SCAN+rVV10": 0.13, "optB88-vdW": 0.13, "RPBE": 0.19, "range": "0.09 eV, 65% of their mean size (0.03 eV without RPBE)", "signs": "agree"}, "rates": {"about": "By transition-state theory, at kT/h over the highest in free energy of the top and the two sides, with no tunnelling, diffusion or count of equivalent paths. Where two fragments meet, a constant is per site, and is to be multiplied by both coverages. The adsorbate's atoms vibrate harmonically on a rigid slab, with imaginary modes and those under 50 cm⁻¹ raised to that, which understates the entropy of what is loosely bound.", "°C": [200, 300, 400], "forward": {"rev-vdW-DF2_zero_point_change_to_the_top_eV": -0.13, "rev-vdW-DF2_prefactor_over_the_top_at_300_°C_per_s": "5.7e+12", "log10_rate_constant_per_s": {"rev-vdW-DF2": [0.6, 2.8, 4.3], "r²SCAN+rVV10": [-0.7, 1.7, 3.4], "optB88-vdW": [0.1, 2.3, 3.9], "RPBE": [-0.2, 2.1, 3.8], "range": [1.3, 1.1, 0.9], "range_without_RPBE": [1.3, 1.1, 0.9]}}, "backward": {"rev-vdW-DF2_zero_point_change_to_the_top_eV": -0.11, "rev-vdW-DF2_prefactor_over_the_top_at_300_°C_per_s": "5.9e+12", "log10_rate_constant_per_s": {"rev-vdW-DF2": [1.6, 3.5, 4.9], "r²SCAN+rVV10": [0.5, 2.6, 4.1], "optB88-vdW": [1.3, 3.3, 4.7], "RPBE": [1.7, 3.7, 5.0], "range": [1.2, 1.1, 0.9], "range_without_RPBE": [1.1, 0.9, 0.8]}}}, "in_rev-vdW-DF2": {"apart": {"(EtCp)*": "H to 1 Ru; C to 1 Ru (×4)", "O*": "O to 3 Ru", "cyclo[C(CHCH3)CHCHCHCH]*": "C to 1 Ru (×5)", "OH*": "O to 3 Ru"}, "along_the_path": {"before": {"eV_against_the_top_on_the_structures_mesh": -0.86, "parting_C5–H6_Å": 1.16, "forming_H6–O17_Å": 2.77, "bonded": "H to 1 Ru; C to 1 Ru (×4); O to 3 Ru"}, "top": {"eV_against_the_top_on_the_structures_mesh": 0.0, "parting_C5–H6_Å": 1.41, "forming_H6–O17_Å": 1.35, "bonded": "C to 1 Ru (×5); H to 1 Ru; O to 2 Ru"}, "after": {"eV_against_the_top_on_the_structures_mesh": -1.02, "parting_C5–H6_Å": 3.57, "forming_H6–O17_Å": 0.97, "bonded": "C to 1 Ru (×5); O to 3 Ru"}}, "at_the_top": {"bonds_to_the_slab_Å": {"C5–Ru(s)": [2.4], "H6–Ru(s)": [1.92], "C9–Ru(s)": [2.17], "C11–Ru(s)": [2.28], "C13–Ru(s)": [2.35], "C15–Ru(s)": [2.15], "O17–Ru(s)": [2.01, 2.02]}, "own_bonds_Å": {"C1–C5": 1.53, "C5–C8": 1.48, "C8–C9": 1.46, "C9–C11": 1.48, "C11–C13": 1.43, "C8–C15": 1.46, "C13–C15": 1.47}, "bader_charge_e": -1.06, "bader_charges_e": {"C1": 0.03, "C5": -0.17, "C8": -0.08, "C9": -0.14, "C11": -0.12, "C13": -0.12, "C15": -0.13, "O17": -0.91}, "work_function_eV": {"clean": 5.3, "with_it": 4.3}, "d_band_centre_of_the_bonded_atoms_when_clean_eV": -1.46, "largest_move_of_a_slab_atom_Å": 0.11, "wavenumbers_cm-1": "1411i 59 77 89 170 221 235 248 278 301 324 371 442 447 528 577 627 633 735 740 750 779 812 855 862 950 955 967 1026 1028 1035 1097 1138 1188 1251 1275 1303 1318 1351 1368 1418 1424 1434 2872 2927 2959 3027 3058 3080 3085 3098", "structure_Å": "C1 0.00 0.00 3.21; H2 -0.30 -0.89 2.62; H3 0.45 -0.36 4.15; H4 -0.92 0.55 3.45; C5 0.98 0.88 2.44; H6 -0.01 1.59 1.73; H7 1.20 1.82 2.98; C8 2.27 0.22 2.12; C9 2.51 -1.21 2.13; H10 1.82 -1.91 2.61; C11 3.97 -1.42 2.19; H12 4.42 -2.31 2.63; C13 4.60 -0.14 2.18; H14 5.60 0.06 2.57; C15 3.56 0.90 2.11; H16 3.69 1.87 2.60; O17 -1.16 2.27 1.53; Ru(s) 0.80 1.12 0.06; Ru(s) 2.13 -1.23 -0.01; Ru(s) 4.83 -1.20 0.09; Ru(s) 3.50 1.17 -0.02; Ru(s) -2.00 1.15 0.08; Ru(s) -0.60 3.56 0.08"}}, "run_times": ["a search for a fragment's poses with the learned potential PET-MAD (80 atoms): 218 s on 16 vCPUs (AMD EPYC).", "a search for a step's saddles with the learned potential PET-MAD (81 atoms): 454 s on 16 vCPUs (AMD EPYC).", "rev-vdW-DF2 search for a saddle and its ends in our DFT code, with the learned potential PET-MAD choosing the steps, 2 runs (81 atoms): 413 to 1,165 s each on 16 vCPUs (AMD EPYC).", "rev-vdW-DF2 relaxation of a slab in our DFT code (64 atoms): 29 s on 16 vCPUs (AMD EPYC).", "rev-vdW-DF2 single point on a slab in our DFT code, with a search for lower electronic states, 3 runs (64 to 81 atoms): 18 to 337 s each on 16 vCPUs (AMD EPYC).", "r²SCAN+rVV10 single point on a slab in our DFT code, with a search for lower electronic states, 2 runs (64 to 81 atoms): 115 to 173 s each on 16 vCPUs (AMD EPYC).", "optB88-vdW single point on a slab in our DFT code, with a search for lower electronic states, 2 runs (64 to 81 atoms): 35 to 49 s each on 16 vCPUs (AMD EPYC).", "RPBE single point on a slab in our DFT code, with a search for lower electronic states, 2 runs (64 to 81 atoms): 31 to 42 s each on 16 vCPUs (AMD EPYC).", "searches for saddles and their ends with a learned potential, and not DFT (81 atoms): 22 s on one shared H100.", "rev-vdW-DF2 force constants of an adsorbate by finite differences in our DFT code, 3 runs (81 atoms): 511 to 547 s each on 16 vCPUs (AMD EPYC)."]}